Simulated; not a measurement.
{"formula": "K11In6Bi9", "space_group": "P-1", "property": "electric field gradients and quadrupole couplings", "method": {"name": "r²SCAN+rVV10", "program": "dft", "known_error": "In our tests on 74 crystals, 83 quadrupole couplings of various elements lay typically 10% from the measured ones, and within 25% four times in five, though small ones can be far off."}, "notes": ["The gradients are for atoms at rest. Vzz is the tensor's principal value of largest size. A coupling is the size of eQVzz/h, for the isotope's tabulated quadrupole moment Q (Stone, IAEA, INDC(NDS)-0833, 2021, and for Bi arXiv:2503.19488). A site's number counts its element's sites in the structure's order. The gradients are calculated with harder PAW data than usual, which can change the gradients at elements other than Bi by about a tenth.", "Spin–orbit coupling is left out, which can move the gradients at and beside In and Bi. In our tests it moved some heavy elements' by next to nothing, and Bi's in Bi₂Se₃ by over half.", "The remaining notes are on the crystal's structure and ground state.", "The ground state's band edges weren't searched for again with spin–orbit coupling, so its gap with that may be too wide. The ground state's two gaps alone don't show whether spin–orbit coupling has inverted the bands.", "Without spin–orbit coupling, the gap in r²SCAN+rVV10 of a compound of Pb, Bi or Po can be far wider than the real one, as it is in PbTe and Bi₂Te₃.", "With spin–orbit coupling a gap in r²SCAN+rVV10 is usually too narrow, unless the bands are inverted, so it needn't be nearer the real one than the gap without."], "caution": "Some of these results are doubtful; see the notes after them.", "values": {"sites": {"K1": {"Vzz_1e21_V_per_m2": 1.49, "asymmetry": 0.72, "isotope": "39K", "quadrupole_coupling_size_MHz": 2.17, "highest_NQR_line_MHz": 1.18}, "K2": {"Vzz_1e21_V_per_m2": 3.22, "asymmetry": 0.15, "isotope": "39K", "quadrupole_coupling_size_MHz": 4.7, "highest_NQR_line_MHz": 2.36}, "K3": {"Vzz_1e21_V_per_m2": 1.43, "asymmetry": 0.86, "isotope": "39K", "quadrupole_coupling_size_MHz": 2.09, "highest_NQR_line_MHz": 1.16}, "K4": {"Vzz_1e21_V_per_m2": 2.53, "asymmetry": 0.15, "isotope": "39K", "quadrupole_coupling_size_MHz": 3.68, "highest_NQR_line_MHz": 1.85}, "K5": {"Vzz_1e21_V_per_m2": 1.55, "asymmetry": 0.92, "isotope": "39K", "quadrupole_coupling_size_MHz": 2.26, "highest_NQR_line_MHz": 1.28}, "K6": {"Vzz_1e21_V_per_m2": 0.77, "asymmetry": 0.25, "isotope": "39K", "quadrupole_coupling_size_MHz": 1.12, "highest_NQR_line_MHz": 0.564}, "K7": {"Vzz_1e21_V_per_m2": -1.78, "asymmetry": 0.05, "isotope": "39K", "quadrupole_coupling_size_MHz": 2.6, "highest_NQR_line_MHz": 1.3}, "K8": {"Vzz_1e21_V_per_m2": 0.77, "asymmetry": 0.39, "isotope": "39K", "quadrupole_coupling_size_MHz": 1.12, "highest_NQR_line_MHz": 0.575}, "K9": {"Vzz_1e21_V_per_m2": -0.87, "asymmetry": 0.25, "isotope": "39K", "quadrupole_coupling_size_MHz": 1.27, "highest_NQR_line_MHz": 0.64}, "K10": {"Vzz_1e21_V_per_m2": -1.7, "asymmetry": 0.14, "isotope": "39K", "quadrupole_coupling_size_MHz": 2.49, "highest_NQR_line_MHz": 1.25}, "K11": {"Vzz_1e21_V_per_m2": 2.47, "asymmetry": 0.36, "isotope": "39K", "quadrupole_coupling_size_MHz": 3.6, "highest_NQR_line_MHz": 1.84}, "K12": {"Vzz_1e21_V_per_m2": 1.03, "asymmetry": 0.84, "isotope": "39K", "quadrupole_coupling_size_MHz": 1.5, "highest_NQR_line_MHz": 0.835}, "In1": {"Vzz_1e21_V_per_m2": -5.7, "asymmetry": 0.47, "isotope": "115In", "quadrupole_coupling_size_MHz": 106, "highest_NQR_line_MHz": 17.4}, "In2": {"Vzz_1e21_V_per_m2": 12.2, "asymmetry": 0.54, "isotope": "115In", "quadrupole_coupling_size_MHz": 228, "highest_NQR_line_MHz": 37.1}, "In3": {"Vzz_1e21_V_per_m2": 4.51, "asymmetry": 0.17, "isotope": "115In", "quadrupole_coupling_size_MHz": 84.2, "highest_NQR_line_MHz": 14.0}, "In4": {"Vzz_1e21_V_per_m2": 9.73, "asymmetry": 0.84, "isotope": "115In", "quadrupole_coupling_size_MHz": 182, "highest_NQR_line_MHz": 28.5}, "In5": {"Vzz_1e21_V_per_m2": 8.49, "asymmetry": 0.45, "isotope": "115In", "quadrupole_coupling_size_MHz": 158, "highest_NQR_line_MHz": 26.0}, "In6": {"Vzz_1e21_V_per_m2": -5.27, "asymmetry": 0.26, "isotope": "115In", "quadrupole_coupling_size_MHz": 98.4, "highest_NQR_line_MHz": 16.3}, "Bi1": {"Vzz_1e21_V_per_m2": -49.8, "asymmetry": 0.49, "Vzz_axis": "at 82° to its shortest bond (to In)", "isotope": "209Bi", "quadrupole_coupling_size_MHz": 509, "highest_NQR_line_MHz": 83.1}, "Bi2": {"Vzz_1e21_V_per_m2": -70.5, "asymmetry": 0.66, "Vzz_axis": "at 88° to its shortest bond (to In)", "isotope": "209Bi", "quadrupole_coupling_size_MHz": 719, "highest_NQR_line_MHz": 116}, "Bi3": {"Vzz_1e21_V_per_m2": -61.5, "asymmetry": 0.24, "Vzz_axis": "at 79° to its shortest bond (to In)", "isotope": "209Bi", "quadrupole_coupling_size_MHz": 627, "highest_NQR_line_MHz": 104}, "Bi4": {"Vzz_1e21_V_per_m2": -69.5, "asymmetry": 0.74, "Vzz_axis": "at 87° to its shortest bond (to In)", "isotope": "209Bi", "quadrupole_coupling_size_MHz": 709, "highest_NQR_line_MHz": 113}, "Bi5": {"Vzz_1e21_V_per_m2": -68.8, "asymmetry": 0.65, "Vzz_axis": "at 87° to its shortest bond (to In)", "isotope": "209Bi", "quadrupole_coupling_size_MHz": 702, "highest_NQR_line_MHz": 113}, "Bi6": {"Vzz_1e21_V_per_m2": -57.6, "asymmetry": 0.83, "Vzz_axis": "at 89° to its shortest bond (to In)", "isotope": "209Bi", "quadrupole_coupling_size_MHz": 587, "highest_NQR_line_MHz": 92.2}, "Bi7": {"Vzz_1e21_V_per_m2": 15.4, "asymmetry": 0.58, "Vzz_axis": "at 65° to its shortest bond (to In)", "isotope": "209Bi", "quadrupole_coupling_size_MHz": 157, "highest_NQR_line_MHz": 25.5}, "Bi8": {"Vzz_1e21_V_per_m2": -53.4, "asymmetry": 0.5, "Vzz_axis": "at 84° to its shortest bond (to In)", "isotope": "209Bi", "quadrupole_coupling_size_MHz": 545, "highest_NQR_line_MHz": 88.9}, "Bi9": {"Vzz_1e21_V_per_m2": -56.7, "asymmetry": 0.9, "Vzz_axis": "at 88° to its shortest bond (to In)", "isotope": "209Bi", "quadrupole_coupling_size_MHz": 578, "highest_NQR_line_MHz": 89.7}}}, "structure": {"cell": {"a": 12.067, "b": 13.232, "c": 13.674, "alpha": 76.41, "beta": 63.6, "gamma": 76.03}, "sites": [["K", "1a", 0, 0, 0], ["K", "1c", 0, 0.5, 0], ["K", "2i", 0.0391, 0.249, 0.286], ["K", "2i", 0.05, 0.2204, 0.7851], ["K", "2i", 0.0489, 0.4868, 0.6329], ["K", "2i", 0.2038, 0.9581, 0.1947], ["K", "2i", 0.3012, 0.8119, 0.4895], ["K", "2i", 0.3754, 0.0433, 0.807], ["K", "2i", 0.3833, 0.5139, 0.931], ["K", "2i", 0.402, 0.5245, 0.4078], ["K", "2i", 0.4074, 0.2207, 0.0688], ["K", "2i", 0.4533, 0.7582, 0.7037], ["In", "2i", 0.0609, 0.0554, 0.5361], ["In", "2i", 0.1288, 0.7424, 0.8832], ["In", "2i", 0.2024, 0.2951, 0.4513], ["In", "2i", 0.2732, 0.6574, 0.1988], ["In", "2i", 0.2939, 0.3488, 0.8005], ["In", "2i", 0.3713, 0.0529, 0.5395], ["Bi", "2i", 0.0736, 0.7234, 0.4243], ["Bi", "2i", 0.1486, 0.2164, 1.0056], ["Bi", "2i", 0.1485, 0.9554, 0.7218], ["Bi", "2i", 0.2461, 0.578, 0.7258], ["Bi", "2i", 0.27, 0.79, 0.9918], ["Bi", "2i", 0.283, 0.4306, 0.2299], ["Bi", "2i", 0.3029, 0.0965, 0.3461], ["Bi", "2i", 0.3569, 0.2735, 0.5807], ["Bi", "2i", 0.4547, 0.7604, 0.216]], "relaxed_in": "r²SCAN+rVV10", "starting_structure": "a measured one from the Crystallography Open Database"}, "ground_state": {"method": "r²SCAN+rVV10", "program": "dft", "energy_above_hull_meV_per_atom": 0, "magnetic_order": "none"}, "notes_on_the_results": {"notes": ["By Löwdin's projections, Bi2's p orbital along the axis of Vzz holds 1.64 electrons, and the two across it 1.19 each on average; Bi4's p orbital along the axis of Vzz holds 1.64 electrons, and the two across it 1.20 each on average; Bi5's p orbital along the axis of Vzz holds 1.64 electrons, and the two across it 1.19 each on average. These counts move charge from anions to cations, so they compare only between sites with like neighbours, and to about 0.03 electron. In our tests such counts followed large changes of a gradient, but not always those of about 10%.", "Where the asymmetry is near 1, Vzz's sign and axis say little."]}, "run_times": {"this_property": ["r²SCAN+rVV10 single point with electric field gradients (52 atoms, 3×3×3 k-mesh, 800 eV cutoff): 4.0 min on 32 vCPUs (Intel Xeon).", "r²SCAN+rVV10 single point (52 atoms, 3×3×3 k-mesh): 3.2 min on 16 vCPUs (Intel Xeon).", "Together these used 3.0 vCPU-hours."]}}